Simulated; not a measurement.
{"formula": "Ba3Hf2Se7", "space_group": "I4/mmm", "property": "effective masses", "method": {"name": "r²SCAN+rVV10 without spin–orbit coupling or phonons, as the bare bands' conductivity masses, averaged over each edge's carriers at 300 K", "program": "The DFT code and BoltzTraP2 26.3.1", "known_error": "In our tests against HSE06 with spin–orbit coupling, r²SCAN's mean masses were 8% off for the electrons of 12 semiconductors and 13% off for the holes of nine, which were mostly too light."}, "notes": ["A carrier's mass is the harmonic mean over directions.", "The distance to the next band is the least at one k-point, among the states within 0.1 eV of the edge.", "Values are capped at 50 mₑ. A heavier mass is only rough, and the interpolation's noise can make it far too light.", "Coordinates of k are in the reciprocal axes of the conventional cell."], "caution": "The crystal's structure or ground state is in some doubt; see the notes after the results.", "structure": {"cell": {"a": 5.172, "c": 26.568}, "sites": [["Ba", "2a", 0, 0, 0], ["Ba", "4e", 0, 0, 0.1804], ["Hf", "4e", 0, 0, 0.3991], ["Se", "2b", 0, 0, 0.5], ["Se", "4e", 0, 0, 0.3008], ["Se", "8g", 0, 0.5, 0.0958]], "relaxed_in": "r²SCAN+rVV10", "starting_structure": "a calculated one from the Alexandria database"}, "values": {"electron_mass_mₑ": 0.25, "electron_masses_by_direction_mₑ": {"in the ab plane": 0.17, "along c": "over 50"}, "electron_density_of_states_mass_mₑ": 0.64, "effective_density_of_conduction_states_at_300_K_per_cm3": 1.3e+19, "conduction_bottom_at": "Γ", "distance_to_the_next_conduction_band_eV": 0.06, "hole_mass_mₑ": 0.87, "hole_masses_by_direction_mₑ": {"in the ab plane": 1.2, "along c": 0.54}, "hole_density_of_states_mass_mₑ": 1.6, "effective_density_of_valence_states_at_300_K_per_cm3": 4.9e+19, "valence_top_at": "zone-boundary point k = (0.5, 0.5, 0)", "distance_to_the_next_valence_band_eV": 0.04}, "ground_state": {"method": "r²SCAN+rVV10", "program": "dft", "energy_above_hull_meV_per_atom": 50, "magnetic_order": "none"}, "notes_on_the_results": {"notes": ["Electrons, whose edge lies at Γ: 0.17 mₑ in the ab plane and 440 along c, with a harmonic mean of 0.25. Their density-of-states mass, with all bands and valleys, is 0.64 mₑ. At the edge's own wavevector, the next band lies 0.08 eV higher. Among the states within 0.1 eV of the edge, that vertical distance falls to about 0.06 eV.", "The remaining notes are on the crystal's structure and ground state.", "At its size, the gap in r²SCAN+rVV10 is typically 20 to 40% too narrow, by our tests, and can be under half the real one."]}, "run_times": {"this_property": ["r²SCAN+rVV10 single point with band energies, 2 runs (12 atoms, 72 k-points): 12 s (bands at 1 k-point) and 23 s (bands at 22 k-points) on 4 vCPUs (AMD EPYC).", "r²SCAN+rVV10 single point with band energies, 5 runs (12 atoms, 72 k-points): from 17 s (bands at 219 k-points) to 34 s (bands at 320 k-points) on 16 vCPUs (AMD EPYC), summing to 2.0 min.", "BoltzTraP2, band interpolation and Boltzmann transport (12 atoms, 6 bands, 585 irreducible k-points): 11 s on 4 vCPUs (AMD EPYC).", "Together these used 35 vCPU-minutes."]}}